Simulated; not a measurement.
{"formula": "LaAgAs", "space_group": "P6_3/mmc", "property": "electric field gradients and quadrupole couplings", "method": {"name": "r²SCAN", "program": "dft", "known_error": "In our tests on 74 crystals, none a known magnet or with a U, 83 quadrupole couplings lay typically 10% from the measured ones, but small ones can be far off, and in four salts with nearly degenerate d orbitals Fe's Mössbauer splittings were mostly 1.6 to 3 times too large."}, "notes": ["The gradients are for atoms at rest. Vzz is the tensor's principal value of largest size. A coupling is the size of eQVzz/h, for the isotope's tabulated quadrupole moment Q (Stone, IAEA, INDC(NDS)-0833, 2021).", "The gradients are those of the magnetic state, whose order, uneven filling of the orbitals or slight distortion can give a site a gradient or an asymmetry that the structure's symmetry forbids. Where it makes a site's atoms differ, the largest is given. An NQR line leaves out the hyperfine field of that order, which would split it."], "caution": "Some of these results are doubtful; see the notes after them.", "values": {"sites": {"La": {"Vzz_1e21_V_per_m2": -0.4, "asymmetry": 0.0, "isotope": "139La", "quadrupole_coupling_size_MHz": 2.01, "highest_NQR_line_MHz": 0.432}, "Ag": {"Vzz_1e21_V_per_m2": 8.34, "asymmetry": 0.0}, "As": {"Vzz_1e21_V_per_m2": -8.43, "asymmetry": 0.0, "Vzz_axis": "along c", "isotope": "75As", "quadrupole_coupling_size_MHz": 63.4, "highest_NQR_line_MHz": 31.7}}}, "structure": {"cell": {"a": 4.439, "c": 8.413}, "sites": [["La", "2a", 0, 0, 0], ["Ag", "2c", "1/3", "2/3", 0.25], ["As", "2d", "1/3", "2/3", 0.75]], "relaxed_in": "r²SCAN", "starting_structure": "a guess, made by putting other elements into a known structure and scaling its cell"}, "ground_state": {"method": "r²SCAN", "program": "dft", "energy_above_hull_meV_per_atom": 305, "magnetic_order": "ferromagnetic", "kind_of_order_is_decided_in_this_method": false}, "notes_on_the_results": {"notes": ["By Löwdin's projections, As's p orbital along the axis of Vzz holds 1.42 electrons, and the two across it 1.31 each on average. These counts move charge from anions to cations, so they compare only between sites with like neighbours, and to about 0.03 electron. In our tests an imbalance of under 0.2 electron followed the gradient poorly.", "At La and Ag, a coarser mesh of k-points may change the gradient by up to a quarter, or by 0.04 × 10²¹ V/m² where it is small.", "The remaining notes are on the crystal's structure and ground state.", "The magnetic order is undecided, since the lowest states are too close to rank with confidence. DFT often gives a metal weak moments that the real one lacks, so this one's may not be real."]}, "run_times": {"this_property": ["r²SCAN single point with electric field gradients, 2 runs (6 atoms, spin-polarised): 20 s (1,568 k-points) and 74 s (3,610 k-points) on 16 vCPUs.", "r²SCAN single point (6 atoms, 726 k-points, spin-polarised): 41 s on 4 vCPUs (AMD EPYC).", "Together these used 28 vCPU-minutes."]}}